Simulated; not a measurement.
{"formula": "TlNiInBr6", "space_group": "P312", "property": "magnetic ground state among collinear orders", "method": {"name": "r²SCAN+U+rVV10 (U = 2.4 eV on Ni)", "program": "dft", "known_error": "On oxides and halides with a U in our tests, it told rightly whether a magnet has a net moment or is an antiferromagnet in 158 of 184, missed measured ordered moments by 0.3 μB on average, and gave an order to 10 of 11 that really have none. Its competing phases and elements may have used any of our builds. Put on one zero, their energies agreed within 0.13 meV per atom in nine of ten, but about one magnetic run in fifty ended in another state."}, "notes": ["The moments are spins alone, and a site's is that within a sphere whose radius is about 0.4 of its atom's shortest bond.", "The values with spin–orbit coupling rest on a further run, with no atom moved and the spins started along c. All the others leave it out.", "In our tests on five chlorides and bromides, the gap in r²SCAN with a U was up to 1.5 eV too narrow."], "caution": "Some of these results are doubtful; see the notes after them.", "values": {"magnetic_order": "antiferromagnetic", "kind_of_order_is_decided_in_this_method": true, "net_moment_μB_per_formula_unit": 0.0, "site_moments_μB": {"Ni": [1.64, -1.64], "Br": [0.04, -0.04]}, "with_spin_orbit": {"sizes_of_spin_moments_μB": {"Ni": 1.64}}, "without_it_on_the_same_k_points": {"sizes_of_spin_moments_μB": {"Ni": 1.64}}, "list_of_orders": [{"order": "the ground state's order (spins opposed in 2/3 of the Ni–Ni pairs at 6.77 Å and all at 7.18 Å)", "energy_meV_per_magnetic_atom": -1.3}, {"order": "spins opposed in none of the Ni–Ni pairs at 6.77 Å and all at 7.18 Å", "energy_meV_per_magnetic_atom": -1.2}, {"order": "spins opposed in 2/3 of the Ni–Ni pairs at 6.77 Å and none at 7.18 Å", "energy_meV_per_magnetic_atom": -1.0}, {"order": "parallel spins", "energy_meV_per_magnetic_atom": 0}]}, "structure": {"cell": {"a": 6.767, "c": 7.184}, "sites": [["Tl", "1a", 0, 0, 0], ["Ni", "1d", "1/3", "2/3", 0.5], ["In", "1f", "2/3", "1/3", 0.5], ["Br", "6l", 0.0133, 0.3741, 0.7098]], "relaxed_in": "r²SCAN+U+rVV10 (U = 2.4 eV on Ni)", "starting_structure": "a calculated one from the Alexandria database"}, "ground_state": {"method": "r²SCAN+U+rVV10", "program": "dft", "energy_above_hull_meV_per_atom": 41}, "notes_on_the_results": {"notes": ["By their coarse meshes of k-points, the list's energies can be several meV off.", "Spins are opposed in 2/3 of the Ni–Ni pairs at 6.77 Å and in all at 7.18 Å. The spins form alternating (101) layers, 4.5 Å apart. With its spins parallel, the net moment is 2.00 μB per formula unit, which counts the spin outside the spheres too.", "This is the lowest state found from five collinear starts. The list's distances and energies, per Ni, are from rougher runs with fewer k-points, on the structure relaxed from parallel spins. With the full k-points, and relaxed only where that promised a gain, this state lies 1.3 meV per Ni below parallel spins. Relaxing this order promised next to no gain, so its structure is the one to which the parallel start relaxed. The list leaves out the state without moments, which lies at +2015."]}}